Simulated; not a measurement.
{"material": "amorphous SiO₂/largely crystalline HfO₂ with an oxide layer of 50% Ca and 50% Mg, at 10.9×10¹⁴ cations/cm²", "family": "thinner and thicker dipole layers between amorphous silica and largely crystalline hafnia", "design": {"dopant": "Ca", "codopant": "Mg", "share": 50, "cations": 12}, "added_cations_1e14_per_cm2": {"Ca": 5.44, "Mg": 5.44}, "method": "Learned potentials made this structure. NEP89 quenched the two films, and PET-MAD relaxed them, and then, with every mass set to 25 u, melted the middle of the stack at 5000 K, held it at 3200 K for 4.5 ps, cooled it to 1400 K in 9 ps and then to 100 K, and relaxed it. r²SCAN at 500 eV (PAW, Γ point, dipole correction) then relaxed it for up to 12 steps, towards 0.12 eV/Å. Atoms tagged 0 stayed where the potentials put them, and those tagged 2 moved as one body. The undoped stacks' and crystalline oxides' values were calculated beforehand in the DFT code, with the same PAW files. A threshold shift is the vacuum step of a blank, which is the same stack with a layer of HfO₂, less this stack's. The blank's layer has as many cations as this one. What HSE06 adds to the blank is taken from a blank with eight. No cell was tested for whether bonds still join the silica to the hafnia.", "check_against_measurements": "At this dose the method failed its check. With La, Al and Y, mean shifts from the blank were 0.37 V off, where predicting no shift gives 0.29, though the three came out in the measured order. From the stack with no layer, which wasn't the check's zero, they were 0.20 V off. The measured values were interpolated or scaled from other doses, and the other elements and quantities are unchecked at this one. No measured shift was compared for Ca. Measured with Mg alone, in other stacks: −0.2 V (Ritzenthaler et al., ICICDT 2015) and −0.5 V (Sato et al., VLSI Symposium 2008), both at unknown doses.", "limits": "There is no silicon channel, gate metal or fixed charge, and the layer was put at the interface by hand. The potentials have no explicit long-range electrostatics. PET-MAD's energies favour large dipoles more than r²SCAN's do, so it probably exaggerates differences between layers. The slab's free faces can set its gap. The melt's height is fixed by an assumed volume for each oxide, which the added thickness mostly repeats.", "note": "This is one small glass. Its step scatters from glass to glass by 0.6 to 1.2 V, depending on the layer, so only the mean of many is a prediction. A state's shares are as the DFT code divides it among the atoms, and another division would give other shares.", "zero_of_the_shifts": "The blank only adds HfO₂ to HfO₂, which should shift nothing, yet its vacuum step lies 0.41 ± 0.05 V from that of the stack with no layer, for an unknown cause. So the zero of these shifts is unsure by about that much, and those from the blank were mostly more negative than the measured ones.", "threshold_shift_of_all_cells_V": {"mean": -1.0, "standard_error": 0.08, "cells": 127, "mean_from_the_stack_with_no_layer": -0.579}, "r2SCAN": {"vacuum_step_hafnia_less_silica_eV": -0.358, "slab_gap_eV": 3.962, "highest_filled_state_shares": {"O": 0.95, "Si": 0.0, "Hf": 0.04, "Mg": 0.0, "Ca": 0.0}, "lowest_empty_state_shares": {"O": 0.62, "Si": 0.1, "Hf": 0.07, "Mg": 0.11, "Ca": 0.1}, "threshold_shift_V": -1.618, "largest_force_left_eV_per_angstrom": 0.131, "dopants": {"Ca": {"effective_coordination_number": 4.95, "oxygen_bond_angstrom": 2.353, "share_of_its_oxygens_on_Si": 0.57, "share_of_its_oxygens_on_Hf": 0.61}, "Mg": {"effective_coordination_number": 4.37, "oxygen_bond_angstrom": 2.033, "share_of_its_oxygens_on_Si": 0.68, "share_of_its_oxygens_on_Hf": 0.41}}, "Si_O_Si_bridges": 37, "oxygens_on_one_Si": 22, "O_O_bonds": 0}, "structure_from_the_learned_potentials": {"cell_angstrom": [10.5, 10.5, 29.0], "elements": "O O Si O Si O O O O O Si Si O O O O O O O Si O O Si O O O O O Si O O O O Si O Si O Si O O Si O O O Si O O O Si O Si Si Si Si Si O O O O O O O O O Si Si Si Si O Si O Si Hf O O O Hf Hf O O O O O O Hf Hf O O O O O O O O O O O O O O O Hf Hf O O Hf Hf O O Hf Hf O O O Hf O O Hf Hf Hf O Hf O O O O O Hf O O Hf Hf O Hf O O O O Hf Hf O O Hf Hf O O Mg O Mg Ca Ca O Mg O O Mg O Ca O O Ca Mg Ca Mg O O Ca O", "tags": "000100110111100000111011001101010000010101100100101111111100111110000000112212212121222121111221222222112111122221221122112121122211211112121112111111111111111111111111", "positions_angstrom": [[3.497, 2.172, 6.175], [4.709, 10.22, 8.502], [0.591, 2.062, 8.536], [7.45, 2.595, 9.211], [2.102, 1.363, 6.185], [1.678, 7.81, 5.077], [0.849, 2.159, 10.137], [4.431, 4.848, 12.771], [9.574, 1.588, 8.193], [8.5, 0.682, 10.558], [6.79, 3.991, 9.655], [9.122, 6.575, 13.696], [5.404, 3.727, 10.538], [1.025, 2.388, 5.519], [9.637, 4.157, 6.268], [4.038, 8.484, 5.729], [7.383, 0.137, 8.144], [5.687, 0.768, 6.335], [9.314, 7.093, 15.219], [4.189, 4.573, 11.2], [10.28, 6.14, 10.365], [10.448, 8.305, 8.81], [4.61, 1.025, 9.468], [7.685, 4.878, 10.622], [1.365, 6.654, 7.457], [8.922, 6.267, 7.888], [8.247, 7.811, 10.069], [2.358, 7.831, 9.769], [2.509, 8.99, 5.835], [9.225, 0.067, 12.82], [2.26, 10.498, 5.31], [2.779, 3.811, 10.926], [4.19, 7.248, 8.105], [8.236, 1.189, 9.012], [9.948, 6.637, 5.542], [6.011, 10.142, 7.476], [7.526, 5.428, 5.848], [3.937, 7.41, 9.678], [5.747, 3.474, 6.249], [0.166, 0.385, 18.196], [4.978, 2.168, 6.789], [9.561, 7.912, 12.762], [10.264, 5.5, 13.097], [4.911, 2.234, 8.432], [9.001, 5.64, 6.396], [5.019, 8.366, 10.396], [5.216, 6.1, 6.209], [1.629, 1.094, 7.733], [2.219, 2.283, 11.004], [0.963, 3.523, 7.896], [3.566, 4.966, 16.291], [9.421, 7.042, 9.276], [2.604, 8.746, 14.226], [2.416, 1.121, 13.92], [5.489, 9.65, 11.325], [4.184, 6.016, 10.451], [2.411, 7.497, 13.155], [1.943, 2.022, 12.583], [6.573, 4.87, 8.302], [2.074, 9.091, 7.387], [5.745, 0.551, 10.514], [3.256, 1.269, 10.296], [6.924, 1.368, 12.902], [4.43, 9.96, 12.452], [8.445, 1.347, 12.234], [6.244, 4.941, 6.695], [4.938, 7.596, 6.737], [1.471, 7.997, 8.383], [6.199, 8.6, 7.009], [1.042, 6.544, 5.858], [1.518, 5.007, 5.574], [0.704, 3.779, 6.294], [9.688, 9.717, 19.446], [3.898, 8.566, 19.223], [6.425, 6.412, 22.108], [9.925, 3.888, 21.918], [7.51, 0.038, 16.708], [8.175, 5.296, 22.4], [8.171, 9.175, 23.854], [6.211, 0.641, 18.265], [6.425, 3.887, 21.916], [8.218, 5.494, 20.349], [2.924, 6.411, 22.11], [5.574, 8.894, 17.195], [4.674, 5.297, 22.4], [1.173, 0.049, 22.386], [8.178, 6.736, 23.92], [9.377, 10.468, 15.699], [9.924, 1.168, 22.1], [4.131, 9.044, 14.847], [6.17, 1.133, 15.537], [7.162, 9.241, 14.982], [4.644, 5.164, 20.242], [4.672, 9.176, 23.858], [4.675, 6.736, 23.923], [3.16, 0.082, 17.578], [6.422, 9.139, 21.904], [4.673, 3.922, 23.869], [9.925, 6.414, 22.098], [4.672, 1.48, 23.915], [9.925, 9.142, 21.902], [6.425, 7.886, 23.491], [6.523, 5.364, 19.422], [4.794, 0.18, 20.32], [2.924, 9.137, 21.904], [6.344, 1.758, 19.897], [8.557, 3.858, 17.496], [8.212, 9.225, 18.125], [8.502, 1.751, 17.324], [1.173, 5.296, 22.399], [9.925, 7.884, 23.485], [1.175, 3.923, 23.871], [1.174, 1.48, 23.917], [1.911, 2.372, 19.446], [2.924, 7.885, 23.491], [2.924, 1.163, 22.099], [2.162, 7.401, 18.002], [3.528, 8.567, 17.027], [9.924, 2.63, 23.498], [6.424, 2.629, 23.496], [1.898, 8.348, 15.635], [10.392, 1.367, 16.527], [8.173, 3.922, 23.872], [7.283, 3.308, 19.128], [2.923, 3.887, 21.915], [6.473, 7.293, 19.198], [4.606, 3.842, 15.778], [4.673, 0.047, 22.384], [1.17, 6.735, 23.92], [6.424, 1.164, 22.102], [5.718, 10.325, 14.041], [2.888, 0.68, 19.467], [8.174, 1.48, 23.919], [2.062, 7.776, 19.918], [0.037, 7.862, 19.502], [4.479, 2.503, 19.332], [2.242, 5.046, 15.258], [1.173, 9.175, 23.857], [2.967, 4.042, 19.682], [8.174, 0.05, 22.385], [9.866, 3.334, 15.965], [1.517, 5.641, 20.226], [5.904, 9.132, 19.197], [2.924, 2.629, 23.494], [1.405, 9.979, 20.222], [7.073, 5.214, 17.389], [3.437, 6.051, 14.009], [9.184, 2.781, 12.289], [9.107, 9.243, 14.269], [0.578, 3.626, 14.166], [5.632, 3.069, 13.949], [3.072, 4.642, 17.787], [10.012, 5.95, 19.811], [1.955, 10.096, 13.607], [4.245, 6.471, 16.0], [9.366, 4.576, 11.476], [7.628, 6.073, 13.409], [6.777, 7.151, 16.195], [9.942, 5.059, 18.083], [3.983, 1.366, 14.228], [6.756, 6.78, 11.463], [8.67, 9.238, 11.401], [0.615, 6.49, 16.617], [0.729, 7.007, 11.974], [8.012, 0.226, 20.279], [1.463, 1.689, 15.117], [4.521, 1.85, 16.873], [6.79, 9.115, 12.118]]}, "structure_after_r2SCAN": {"cell_angstrom": [10.5, 10.5, 29.0], "elements": "O O Si O Si O O O O O Si Si O O O O O O O Si O O Si O O O O O Si O O O O Si O Si O Si O O Si O O O Si O O O Si O Si Si Si Si Si O O O O O O O O O Si Si Si Si O Si O Si Hf O O O Hf Hf O O O O O O Hf Hf O O O O O O O O O O O O O O O Hf Hf O O Hf Hf O O Hf Hf O O O Hf O O Hf Hf Hf O Hf O O O O O Hf O O Hf Hf O Hf O O O O Hf Hf O O Hf Hf O O Mg O Mg Ca Ca O Mg O O Mg O Ca O O Ca Mg Ca Mg O O Ca O", "tags": "000100110111100000111011001101010000010101100100101111111100111110000000112212212121222121111221222222112111122221221122112121122211211112121112111111111111111111111111", "positions_angstrom": [[3.497, 2.172, 6.175], [4.709, 10.22, 8.502], [0.591, 2.062, 8.536], [7.445, 2.58, 9.171], [2.102, 1.363, 6.185], [1.678, 7.81, 5.077], [0.909, 2.124, 10.13], [4.588, 4.844, 12.712], [9.574, 1.588, 8.193], [8.579, 0.683, 10.52], [6.813, 3.973, 9.629], [9.547, 6.58, 13.526], [5.436, 3.678, 10.5], [1.025, 2.388, 5.519], [9.637, 4.157, 6.268], [4.038, 8.484, 5.729], [7.383, 0.137, 8.144], [5.687, 0.768, 6.335], [9.589, 7.053, 15.067], [4.252, 4.551, 11.169], [10.337, 6.119, 10.31], [10.448, 8.305, 8.81], [4.66, 1.021, 9.471], [7.717, 4.855, 10.57], [1.365, 6.654, 7.457], [8.922, 6.267, 7.888], [8.276, 7.78, 10.065], [2.368, 7.81, 9.777], [2.509, 8.99, 5.835], [9.434, 0.07, 12.701], [2.26, 10.498, 5.31], [2.832, 3.796, 10.923], [4.19, 7.248, 8.105], [8.236, 1.189, 9.012], [9.948, 6.637, 5.542], [6.011, 10.142, 7.476], [7.526, 5.428, 5.848], [3.964, 7.397, 9.68], [5.747, 3.474, 6.249], [0.53, 0.014, 17.97], [4.978, 2.168, 6.789], [9.919, 7.952, 12.64], [10.735, 5.537, 13.006], [4.911, 2.234, 8.432], [9.001, 5.64, 6.396], [5.082, 8.335, 10.368], [5.216, 6.1, 6.209], [1.629, 1.094, 7.733], [2.279, 2.263, 10.989], [0.963, 3.523, 7.896], [3.74, 4.782, 16.103], [9.446, 7.013, 9.272], [2.897, 8.703, 14.068], [2.664, 1.097, 13.89], [5.598, 9.625, 11.272], [4.194, 5.982, 10.403], [2.732, 7.526, 12.915], [2.081, 1.976, 12.574], [6.573, 4.87, 8.302], [2.074, 9.091, 7.387], [5.836, 0.534, 10.465], [3.32, 1.238, 10.314], [7.105, 1.334, 12.818], [4.578, 9.94, 12.418], [8.621, 1.348, 12.169], [6.244, 4.941, 6.695], [4.938, 7.596, 6.737], [1.471, 7.997, 8.383], [6.199, 8.6, 7.009], [1.042, 6.544, 5.858], [1.518, 5.007, 5.574], [0.704, 3.779, 6.294], [9.971, 9.356, 19.168], [4.25, 8.136, 19.049], [6.638, 5.964, 21.834], [10.138, 3.441, 21.644], [7.865, 0.022, 16.569], [8.388, 4.849, 22.126], [8.384, 8.728, 23.58], [6.524, 0.425, 18.118], [6.638, 3.44, 21.642], [8.444, 5.046, 20.06], [3.138, 5.963, 21.836], [5.877, 8.682, 17.047], [4.888, 4.85, 22.126], [1.386, -0.399, 22.112], [8.391, 6.289, 23.646], [9.712, 10.564, 15.509], [10.137, 0.72, 21.826], [4.417, 8.954, 14.728], [6.468, 1.072, 15.439], [7.511, 9.223, 14.845], [4.854, 4.825, 19.967], [4.885, 8.729, 23.584], [4.888, 6.288, 23.649], [3.464, -0.199, 17.399], [6.635, 8.692, 21.631], [4.886, 3.475, 23.595], [10.138, 5.966, 21.824], [4.886, 1.033, 23.641], [10.138, 8.695, 21.629], [6.639, 7.438, 23.217], [6.722, 5.165, 19.165], [4.968, -0.129, 20.063], [3.138, 8.69, 21.63], [6.422, 1.569, 19.716], [8.789, 3.681, 17.341], [8.627, 8.962, 17.667], [8.916, 1.585, 17.44], [1.387, 4.849, 22.125], [10.138, 7.437, 23.211], [1.388, 3.475, 23.597], [1.387, 1.032, 23.643], [2.027, 2.116, 19.042], [3.138, 7.438, 23.217], [3.137, 0.716, 21.825], [2.42, 7.184, 17.801], [3.871, 8.264, 16.836], [10.138, 2.182, 23.224], [6.637, 2.182, 23.223], [2.202, 8.126, 15.417], [10.748, 1.297, 16.51], [8.386, 3.475, 23.599], [7.228, 3.091, 18.791], [3.136, 3.439, 21.641], [6.952, 7.105, 18.944], [4.822, 3.689, 15.646], [4.886, -0.4, 22.11], [1.383, 6.288, 23.646], [6.637, 0.716, 21.828], [5.999, 10.245, 13.966], [3.041, 0.436, 19.208], [8.387, 1.033, 23.645], [2.351, 7.487, 19.71], [0.285, 7.523, 19.235], [4.563, 2.156, 19.138], [2.417, 4.866, 15.081], [1.386, 8.728, 23.583], [3.106, 3.763, 19.426], [8.387, -0.397, 22.111], [9.932, 3.157, 15.746], [1.716, 5.278, 19.98], [6.198, 8.908, 19.039], [3.137, 2.182, 23.22], [1.652, 9.613, 19.989], [7.35, 5.072, 17.165], [3.531, 6.032, 13.922], [9.328, 2.801, 12.246], [9.459, 9.263, 14.154], [0.702, 3.507, 14.005], [5.862, 3.027, 13.841], [3.226, 4.405, 17.576], [10.232, 5.667, 19.607], [2.172, 10.08, 13.607], [4.354, 6.306, 15.869], [9.317, 4.694, 11.606], [8.186, 5.905, 13.013], [7.573, 7.236, 16.477], [10.21, 4.871, 17.84], [4.239, 1.324, 14.143], [6.835, 6.749, 11.456], [8.823, 9.216, 11.341], [0.896, 6.326, 16.438], [1.039, 7.001, 11.755], [8.208, -0.355, 20.014], [1.797, 1.702, 15.128], [4.709, 1.668, 16.683], [6.916, 9.093, 12.053]]}, "run_times": ["melt and quench of 2 cells with the learned potential PET-MAD, 64 runs (168 atoms): 3,122 to 6,261 s each on 4 vCPUs (AMD EPYC, Intel Xeon).", "r²SCAN relaxation, 127 runs (168 atoms): 114 to 1,164 s each on 16 vCPUs (AMD EPYC, Intel Xeon).", "HSE06 single point, 4 runs (168 atoms): 612 to 856 s each on 16 vCPUs (AMD EPYC, Intel Xeon)."]}